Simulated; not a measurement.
{"formula": "CeThIr2P2", "space_group": "P-3m1", "property": "electric field gradients and quadrupole couplings", "method": {"name": "r²SCAN", "program": "dft", "known_error": "These runs use the DFT code's usual PAW data, as the ground state did."}, "notes": ["The gradients are for atoms at rest. Vzz is the tensor's principal value of largest size. A coupling is the size of eQVzz/h, for the isotope's tabulated quadrupole moment Q (Stone, IAEA, INDC(NDS)-0833, 2021).", "Spin–orbit coupling is left out, which can move the gradients at and beside Ce, Th and Ir. In our tests it moved some heavy elements' by next to nothing, and Bi's in Bi₂Se₃ by over half.", "We haven't compared a gradient at Th with measurement, so the known error doesn't cover it.", "The gradients are those of the magnetic state, whose order, uneven filling of the orbitals or slight distortion can give a site a gradient or an asymmetry that the structure's symmetry forbids. Where it makes a site's atoms differ, the largest is given. An NQR line leaves out the hyperfine field of that order, which would split it.", "The remaining notes are on the crystal's structure and ground state.", "r²SCAN leaves the 4f electron of trivalent Ce at the Fermi level, which can make an insulator a metal. A partly filled 4f shell has several states in r²SCAN, and a calculation can end in one that is up to 0.1 eV per atom above the lowest."], "caution": "Some of these results are doubtful; see the notes after them.", "structure": {"cell": {"a": 4.121, "c": 8.026}, "sites": [["Ce", "1a", 0, 0, 0], ["Th", "1b", 0, 0, 0.5], ["Ir", "2d", "1/3", "2/3", 0.2627], ["P", "2d", "1/3", "2/3", 0.769]], "relaxed_in": "r²SCAN", "starting_structure": "a calculated one from the Alexandria database"}, "values": {"sites": {"Ce": {"Vzz_1e21_V_per_m2": null}, "Th": {"Vzz_1e21_V_per_m2": -18.0, "asymmetry": 0.06, "isotope": "229Th", "quadrupole_coupling_size_MHz": 1355, "highest_NQR_line_MHz": 406}, "Ir": {"Vzz_1e21_V_per_m2": 43.1, "asymmetry": 0.03, "Vzz_axis": "along c", "isotope": "191Ir", "quadrupole_coupling_size_MHz": 851, "highest_NQR_line_MHz": 426}, "P": {"Vzz_1e21_V_per_m2": -2.51, "asymmetry": 0.05}}}, "ground_state": {"method": "r²SCAN", "program": "dft", "energy_above_hull_meV_per_atom": 0, "magnetic_order": "antiferromagnetic"}, "notes_on_the_results": {"notes": ["In 10²¹ V/m², Vzz comes out as +4.27 (asymmetry 0.50) at Ce. That isn't given as a value, since the f shell may be partly filled, and this calculation can't be relied on for which of its orbitals are filled.", "By Löwdin's projections in the DFT code, Ir's d orbitals hold 8.06 electrons, and dxy + dx²−y² − (dxz + dyz)/2 − dz² is −0.13, with z along the axis of Vzz. These counts move charge from anions to cations, so they compare only between sites with like neighbours, and to about 0.03 electron. A positive imbalance makes Vzz more positive, but uneven p orbitals, which aren't counted, often outweigh it.", "The gradient at Ir is less sure than the known error says.", "At Th and P, a coarser mesh of k-points may change the gradient by up to a quarter, or by 0.04 × 10²¹ V/m² where it is small.", "The remaining notes are on the crystal's structure and ground state.", "DFT often gives a metal weak moments that the real one lacks, so this one's may not be real."]}, "run_times": {"this_property": ["r²SCAN single point with electric field gradients (12 atoms, 800 k-points, spin-polarised): 3.4 min on 16 vCPUs (Intel Xeon).", "r²SCAN single point with electric field gradients on a coarser k-mesh as a check (12 atoms, 405 k-points, spin-polarised): 55 s on 16 vCPUs (Intel Xeon).", "r²SCAN single point (12 atoms, 432 k-points, spin-polarised): 3.0 min on 16 vCPUs (Intel Xeon).", "Together these used 2.0 vCPU-hours."]}}